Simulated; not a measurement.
{"formula": "MgGa2SnN4", "space_group": "I-42m", "property": "spin–orbit splittings at the band edges", "method": {"name": "r²SCAN with spin–orbit coupling", "program": "dft", "known_error": "In our tests on 11 semiconductors with no atom heavier than tellurium, r²SCAN's split-off energies were typically 5% under the measured ones (in Carrier and Wei, arXiv:cond-mat/0403409), while its gaps are usually too narrow, and its spin splittings have had only one test against measurement (Sakano et al., arXiv:1205.3005)."}, "notes": ["The bands, and so the gap, were made self-consistent with spin–orbit coupling, with no atom moved.", "The remaining notes are on the crystal's structure and ground state.", "The gap in r²SCAN is typically 20 to 30% too narrow, by our tests."], "values": {"r²SCAN_gap_without_the_coupling_eV": 1.65, "r²SCAN_gap_with_the_coupling_eV": 1.65, "valence_top_at": "Γ", "conduction_bottom_at": "Γ", "valence_spin_splitting_meV": 0, "valence_spin_splitting_coefficient_α_eV_Å": "under 0.05", "conduction_spin_splitting_meV": 0, "conduction_spin_splitting_coefficient_α_eV_Å": "under 0.05"}, "structure": {"cell": {"a": 4.643, "c": 9.332}, "sites": [["Mg", "2a", 0, 0, 0], ["Ga", "4d", 0, 0.5, 0.25], ["Sn", "2b", 0, 0, 0.5], ["N", "8i", 0.2499, 0.2499, 0.1336]], "relaxed_in": "r²SCAN", "starting_structure": "a calculated one from the Alexandria database"}, "ground_state": {"method": "r²SCAN", "program": "dft", "energy_above_hull_meV_per_atom": 44, "magnetic_order": "none"}, "notes_on_the_results": {"notes": ["Without the coupling, the valence edge at Γ has three levels within 47 meV. With it, the second pair of levels there lies 7.3 meV lower than the first, and the third 52 meV lower. The closest fit to one threefold level has a split-off energy of 12 meV. That doesn't count as a value, since unrelated levels can fit so small an energy by chance.", "Without the coupling, the conduction edge isn't a threefold level that lies clear of the other bands, so it gets no split-off energy.", "Spins at the valence edge: the band's two branches lie within 1 meV of each other. Near Γ they have no splitting that is linear in k, or one with a coefficient under 0.05 eV Å.", "Spins at the conduction edge: the band's two branches lie within 1 meV of each other. Near Γ they have no splitting that is linear in k, or one with a coefficient under 0.05 eV Å."]}, "run_times": {"this_property": ["r²SCAN+SOC single point with band energies (8 atoms, 5×5×5 k-mesh, with a search for the band edges): 37 s on 16 vCPUs (Intel Xeon)."]}}